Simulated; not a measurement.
{"material": "Pm-3m ScAl₃(111) on Pbcn Mo₂C(010)", "family": "joints between two conductors", "design": {"substrate": "Mo2C", "film": "ScAl3", "fit": 1}, "method": "One abrupt interface between two stoichiometric slabs in vacuum, at 0 K, with the film strained to the substrate. Indices are on the axes of each space group's standard setting. Each crystal was relaxed beforehand in r²SCAN+rVV10 in VASP. The learned potential PET-MAD ranked its faces and endings, and with D3 chose the arrangement, and but for magnetic metals and some other magnets set the film's thinning and inner displacements and each slab's far face, which DFT holds as they are. r²SCAN+rVV10 in our DFT code (PAW, 480 eV, dipole correction) relaxed up to 6 Å on each side of the interface, and the same atoms of each slab alone, for up to three pairs of endings. The values are those of the pair with the highest work of separation less the cost of its two cuts, which is the potential's less what the bare slabs gain in DFT.", "check_against_measurements": {"summary": "The works were compared with published values for 30 pairs. The 6 pairs of solid elements, whose values rest on estimated surface energies, were 0.27 J/m² off (root mean square), but the 24 of a metal on a carbide, nitride or boride, mostly measured as liquid drops and then raised by 28% (the median by which the solid metals' calculated surface energies exceed their liquids' measured surface tensions), were 1.3 J/m² too high on average, and their differences hardly beat predicting none (1.15 against 1.26 J/m²). The work functions of 41 faces, nearly all of elements, were 0.31 eV off, and 0.11 eV too low on average. Works between other compounds, and the distance, are unchecked. About a fifth of the library was added after this comparison: most of its magnets, ordered alloys and semimetals, every crystal of over 24 atoms, and those with Pr, Nd or a noble gas.", "properties": {"work of separation": {"bar": "missed, with an error in a change of 1.18 J/m², against a bar of 0.45 and 1.44 for predicting no change", "least_change_taken_as_resolved": "1.45 J/m²"}, "contact potential": {"bar": "missed, with an error in a change of 0.41 eV, against a bar of 0.30 and 0.82 for predicting no change", "least_change_taken_as_resolved": "0.45 eV"}}}, "warnings": ["Nothing tests how far the two crystals would react in time, or whether this interface could be grown. Other faces, endings or oxygen contents can give very different values."], "caution": "Some of these results are doubtful; see the notes after them.", "substrate": {"formula": "Mo2C", "space_group": "Pbcn", "lattice_lengths_A": [4.721, 6.046, 5.207], "face": "(010)", "cells_in_the_ending": 1, "outer_planes_before_relaxing": "Mo₂C, Mo₂C at 1.5 Å", "on_the_relaxed_bare_face": "each element's outermost atom lies at a depth of 0.0 Å for C and 0.2 Å for Mo", "bare_work_function_eV": 4.42}, "film": {"formula": "ScAl3", "space_group": "Pm-3m", "lattice_lengths_A": [4.079, 4.079, 4.079], "face": "(111)", "cells_in_the_ending": 1, "outer_planes_before_relaxing": "ScAl₃, ScAl₃ at 2.4 Å", "on_the_relaxed_bare_face": "each element's outermost atom lies at a depth of 0.0 Å for Al and 0.1 Å for Sc", "note": "The lattice lengths are the unstrained crystal's, and the bare levels the strained film's.", "bare_work_function_eV": 4.34}, "fit": "5 cells of ScAl₃(111) on 6 of Mo₂C(010), with [1-21] along [001], in 147.5 Å² and 244 atoms; the film is strained by +4.2% and −1.8% in the plane and −0.4% along its normal", "values": {"work_of_separation_J_per_m2": 3.91, "shortest_distance_across_A": 2.0, "contact_potential_eV": -0.08}, "standard_errors": {"work_of_separation_J_per_m2": 0.1, "contact_potential_eV": 0.11}, "definitions": {"work_of_separation_J_per_m2": "The energy to part the interface into two relaxed slabs, with the film still strained.", "shortest_distance_across_A": "The shortest distance between an atom of the substrate and one of the film.", "contact_potential_eV": "The film's work function less the substrate's, on the bare faces that join.", "standard_errors": "Rough allowances for tied endings, a field in a slab, charge in r²SCAN's bands or a semimetal's gap on the k-mesh. They aren't statistical, and leave out the method's own error."}, "search": ["the learned potential PET-MAD, with D3's dispersion, relaxed 32 placings of 2 pairs of endings, and has a work of separation of 3.99 J/m² for this one", "Mo₂C ends, before relaxing and in one cell of its face, in Mo₂C, Mo₂C at 1.5 Å", "ScAl₃ ends, before relaxing and in one cell of its face, in ScAl₃, ScAl₃ at 2.4 Å"], "other_endings": ["in the same DFT with Mo₂C ending in another arrangement of the same planes, which ranks 0.18 J/m² behind: contact potential +0.14 eV and work of separation 3.72 J/m², with a bare work function of 4.21 eV for Mo₂C and Al–C nearest across (its joined cell's furthest atom, of Al, moved 1.11 Å)", "another pair of endings ties with the first, in this ranking or in the potential's alone, so its values could have come first"], "bonding": "shortest distance across 2.00 Å (Al–C, the film's atom first); contacts within 1.17 times their covalent radii and 0.7 Å of both atoms' shortest: Al–C 3.4 per nm² at 2.00–2.20 Å, Sc–C 3.4 per nm² at 2.18–2.40 Å, Al–Mo 17.6 per nm² at 2.53–3.12 Å, Sc–Mo 3.4 per nm² at 2.83–3.02 Å", "structure": {"cell_A": [[0.0, 10.415, 0.0], [-14.163, -5.207, 0.0], [0.0, 0.0, 35.84]], "symbols": "Mo Mo C C Mo Mo Mo Mo C C Mo Mo Mo Mo C C Mo Mo Mo Mo C C Mo Mo Mo Mo C C Mo Mo Mo Mo C C Mo Mo Mo Mo C C Mo Mo Mo Mo C C Mo Mo Mo Mo C C Mo Mo Mo Mo C C Mo Mo Mo Mo C C Mo Mo Mo Mo C C Mo Mo Mo Mo C C Mo Mo Mo Mo C C Mo Mo Mo Mo C C Mo Mo Mo Mo C C Mo Mo Mo Mo C C Mo Mo Mo Mo C C Mo Mo Mo Mo C C Mo Mo Mo Mo C C Mo Mo Mo Mo C C Mo Mo Mo Mo C C Mo Mo Mo Mo C C Mo Mo Mo Mo C C Mo Mo Sc Al Al Al Sc Al Al Al Sc Al Al Al Sc Al Al Al Sc Al Al Al Sc Al Al Al Sc Al Al Al Sc Al Al Al Sc Al Al Al Sc Al Al Al Sc Al Al Al Sc Al Al Al Sc Al Al Al Sc Al Al Al Sc Al Al Al Sc Al Al Al Sc Al Al Al Sc Al Al Al Sc Al Al Al Sc Al Al Al Sc Al Al Al Sc Al Al Al Sc Al Al Al Sc Al Al Al Sc Al Al Al", "substrate_atoms": 144, "positions_from_the_learned_potential_A": [[-8.05, 4.79, 7.1], [-6.1, 3.02, 7.09], [-7.08, 1.3, 6.87], [-9.44, 3.91, 8.4], [-8.23, 2.19, 8.47], [-5.93, 0.41, 8.47], [-5.92, 3.01, 9.92], [-8.25, 4.8, 9.92], [-9.44, 1.3, 9.95], [-7.08, 3.9, 11.46], [-5.88, 0.41, 11.47], [-8.29, 2.19, 11.47], [-8.29, 4.78, 12.94], [-5.87, 3.02, 12.93], [-7.1, 1.32, 12.92], [-9.47, 3.86, 14.42], [-8.24, 2.16, 14.51], [-5.91, 0.4, 14.38], [-5.91, 3.04, 15.85], [-8.27, 4.75, 15.85], [-9.4, 1.3, 16.07], [-7.1, 3.88, 17.4], [-6.0, 0.39, 17.19], [-8.02, 2.09, 17.47], [-8.05, -0.42, 7.1], [-6.1, -2.19, 7.09], [-7.08, 6.51, 6.87], [-9.44, -1.3, 8.4], [-8.23, -3.02, 8.47], [-5.93, 5.62, 8.47], [-5.92, 8.22, 9.92], [-8.25, -0.41, 9.92], [-9.44, 6.51, 9.95], [-7.08, -1.3, 11.46], [-5.88, 5.62, 11.47], [-8.29, -3.01, 11.47], [-8.3, -0.41, 12.94], [-5.87, 8.21, 12.91], [-7.09, 6.5, 12.91], [-9.48, -1.29, 14.42], [-8.25, -3.01, 14.42], [-5.92, 5.61, 14.43], [-5.91, 8.23, 15.79], [-8.26, -0.45, 15.86], [-9.42, 6.5, 15.9], [-7.02, -1.34, 17.35], [-6.07, 5.61, 17.27], [-8.08, 7.37, 17.27], [-3.33, 4.79, 7.1], [-1.38, 3.02, 7.09], [-2.36, 1.3, 6.87], [-4.72, 3.91, 8.4], [-3.51, 2.19, 8.47], [-1.21, 0.41, 8.47], [-1.2, 3.01, 9.92], [-3.53, 4.8, 9.92], [-4.72, 1.3, 9.95], [-2.36, 3.9, 11.46], [-1.15, 0.41, 11.47], [-3.57, 2.19, 11.47], [-3.54, 4.81, 12.94], [-1.15, 3.05, 12.97], [-2.33, 1.32, 12.94], [-4.68, 3.93, 14.43], [-3.47, 2.23, 14.46], [-1.19, 0.41, 14.49], [-1.23, 3.07, 16.02], [-3.56, 4.77, 15.99], [-4.71, 1.31, 15.84], [-2.45, 3.89, 17.61], [-1.31, 0.49, 17.42], [-3.53, 2.09, 17.36], [-3.33, -0.42, 7.1], [-1.38, 8.23, 7.09], [-2.36, 6.51, 6.87], [-4.72, -1.3, 8.4], [-3.51, 7.4, 8.47], [-1.21, 5.62, 8.47], [-1.2, 8.22, 9.92], [-3.53, -0.41, 9.92], [-4.72, 6.51, 9.95], [-2.36, 9.11, 11.46], [-1.15, 5.62, 11.47], [-3.57, 7.4, 11.47], [-3.54, -0.39, 12.91], [-1.15, 8.22, 12.96], [-2.33, 6.51, 12.97], [-4.67, -1.31, 14.38], [-3.46, 7.39, 14.52], [-1.19, 5.65, 14.58], [-1.23, 8.25, 16.01], [-3.51, -0.43, 15.89], [-4.72, 6.51, 15.95], [-2.47, 9.15, 17.52], [-1.4, 5.72, 17.56], [-3.55, 7.38, 17.48], [-12.77, -0.42, 7.1], [-10.82, -2.19, 7.09], [-11.8, -3.9, 6.87], [-14.16, -1.3, 8.4], [-12.95, -3.02, 8.47], [-10.65, 5.62, 8.47], [-10.64, -2.2, 9.92], [-12.97, -0.41, 9.92], [-0.0, 1.3, 9.95], [-11.8, -1.3, 11.46], [-10.6, 5.62, 11.47], [-13.01, -3.01, 11.47], [-13.01, -0.42, 12.98], [-10.63, -2.2, 12.94], [-11.83, -3.91, 12.94], [-0.01, 3.93, 14.52], [-12.98, -3.0, 14.5], [-10.68, 5.6, 14.46], [-10.65, -2.17, 15.91], [-12.95, -0.41, 16.01], [-0.02, 1.32, 16.0], [-11.75, -1.31, 17.53], [-10.67, 5.74, 17.38], [-12.84, -3.12, 17.44], [-12.77, 4.79, 7.1], [-10.82, 3.02, 7.09], [-11.8, 1.3, 6.87], [-14.16, 3.91, 8.4], [-12.95, 2.19, 8.47], [-10.65, 0.41, 8.47], [-10.64, 3.01, 9.92], [-12.97, 4.8, 9.92], [-0.0, 6.51, 9.95], [-11.8, 3.9, 11.46], [-10.6, 0.41, 11.47], [-13.01, 2.19, 11.47], [-13.01, 4.78, 12.96], [-10.62, 2.99, 12.94], [-11.83, 1.29, 12.97], [-0.02, 9.09, 14.49], [-12.97, 2.17, 14.58], [-10.69, 0.43, 14.55], [-10.63, 3.01, 15.95], [-12.94, 4.78, 15.92], [-0.0, 6.52, 16.15], [-11.69, 3.9, 17.49], [-10.67, 0.49, 17.53], [-12.85, 2.16, 17.58], [-4.36, 7.68, 28.89], [-8.6, 5.08, 28.97], [-7.19, 7.59, 28.94], [-5.78, 5.08, 28.97], [-4.36, 4.15, 26.52], [-5.78, 6.75, 26.58], [-7.19, 4.18, 26.58], [-2.93, 6.75, 26.58], [-7.19, 5.87, 24.21], [-2.94, 8.47, 24.22], [-4.35, 5.87, 24.21], [-5.77, -1.94, 24.21], [-4.36, 7.64, 21.85], [-8.62, 4.94, 21.77], [-7.19, 7.59, 21.81], [-5.76, 5.0, 21.79], [-4.19, 4.27, 19.17], [-5.68, 6.87, 19.44], [-7.18, 4.12, 19.4], [-2.75, 6.54, 19.78], [-10.02, -2.74, 28.89], [-0.1, 10.28, 28.97], [-12.85, -2.83, 28.94], [-11.44, 5.08, 28.97], [-10.02, 4.15, 26.52], [-11.44, -3.67, 26.58], [-12.85, 4.18, 26.58], [-8.6, 6.75, 26.58], [-12.85, -4.54, 24.21], [-8.61, -1.94, 24.22], [-10.02, 5.87, 24.21], [-11.43, -1.94, 24.21], [-10.02, -2.8, 21.89], [-0.08, 10.23, 21.82], [-12.84, -2.77, 21.94], [-11.42, 4.96, 21.85], [-10.21, 3.69, 19.26], [-11.53, -3.81, 19.75], [-13.06, 4.66, 18.74], [-8.81, 6.34, 19.5], [-7.19, 2.47, 28.89], [-11.43, -0.13, 28.97], [-10.02, 2.38, 28.94], [-8.61, -0.13, 28.97], [-7.19, -1.06, 26.52], [-8.61, 1.54, 26.58], [-10.02, -1.03, 26.58], [-5.77, 1.54, 26.58], [-10.02, 0.66, 24.21], [-5.77, 3.27, 24.22], [-7.19, 0.66, 24.21], [-8.6, 3.27, 24.21], [-7.21, 2.36, 21.8], [-11.43, -0.23, 21.94], [-10.06, 2.42, 21.88], [-8.59, -0.26, 21.92], [-7.25, -1.05, 19.48], [-9.01, 1.12, 19.66], [-10.06, -1.86, 18.67], [-5.64, 1.68, 19.37], [-1.52, 2.47, 28.89], [-5.77, -0.13, 28.97], [-4.36, 2.38, 28.94], [-2.95, -0.13, 28.97], [-1.52, 9.35, 26.52], [-2.94, 1.54, 26.58], [-4.36, -1.03, 26.58], [-0.1, 1.54, 26.58], [-4.35, 0.66, 24.21], [-0.11, 3.27, 24.22], [-1.52, 0.66, 24.21], [-2.94, 3.27, 24.21], [-1.49, 2.41, 21.97], [-5.73, -0.15, 21.82], [-4.35, 2.43, 21.84], [-2.94, -0.22, 21.8], [-1.45, 8.97, 19.48], [-2.75, 1.44, 19.71], [-4.14, -0.67, 18.77], [-0.13, 1.59, 19.62], [-12.86, 2.47, 28.89], [-2.93, 5.08, 28.97], [-1.52, 7.59, 28.94], [-0.11, 5.08, 28.97], [-12.85, -1.06, 26.52], [-0.11, 6.75, 26.58], [-1.52, 4.18, 26.58], [-11.43, 1.54, 26.58], [-1.52, 5.87, 24.21], [-11.44, 3.27, 24.22], [-12.85, 0.66, 24.21], [-0.1, 8.48, 24.21], [-12.89, 2.44, 21.94], [-2.96, 4.92, 21.87], [-1.52, 7.61, 21.93], [-0.09, 4.97, 21.93], [-12.78, -1.09, 19.5], [-0.1, 6.51, 19.71], [-1.44, 3.95, 19.51], [-11.58, 1.35, 19.8]], "relaxed_positions_A": [[-8.05, 4.79, 7.1], [-6.1, 3.02, 7.09], [-7.08, 1.3, 6.87], [-9.44, 3.91, 8.4], [-8.23, 2.19, 8.47], [-5.93, 0.41, 8.47], [-5.92, 3.01, 9.92], [-8.25, 4.8, 9.92], [-9.44, 1.3, 9.95], [-7.08, 3.9, 11.46], [-5.88, 0.41, 11.47], [-8.29, 2.19, 11.47], [-8.28, 4.79, 12.95], [-5.88, 3.02, 12.94], [-7.1, 1.31, 12.93], [-9.47, 3.87, 14.44], [-8.24, 2.17, 14.51], [-5.91, 0.4, 14.41], [-5.91, 3.03, 15.88], [-8.27, 4.76, 15.88], [-9.41, 1.29, 16.09], [-7.1, 3.88, 17.43], [-6.01, 0.39, 17.22], [-8.05, 2.1, 17.49], [-8.05, -0.42, 7.1], [-6.1, -2.19, 7.09], [-7.08, 6.51, 6.87], [-9.44, -1.3, 8.4], [-8.23, -3.02, 8.47], [-5.93, 5.62, 8.47], [-5.92, 8.22, 9.92], [-8.25, -0.41, 9.92], [-9.44, 6.51, 9.95], [-7.08, -1.3, 11.46], [-5.88, 5.62, 11.47], [-8.29, -3.01, 11.47], [-8.29, -0.41, 12.93], [-5.86, 8.21, 12.92], [-7.08, 6.5, 12.93], [-9.47, -1.29, 14.42], [-8.25, -3.02, 14.43], [-5.92, 5.61, 14.46], [-5.91, 8.22, 15.82], [-8.26, -0.44, 15.88], [-9.43, 6.5, 15.93], [-7.03, -1.34, 17.39], [-6.08, 5.62, 17.31], [-8.09, 7.37, 17.3], [-3.33, 4.79, 7.1], [-1.38, 3.02, 7.09], [-2.36, 1.3, 6.87], [-4.72, 3.91, 8.4], [-3.51, 2.19, 8.47], [-1.21, 0.41, 8.47], [-1.2, 3.01, 9.92], [-3.53, 4.8, 9.92], [-4.72, 1.3, 9.95], [-2.36, 3.9, 11.46], [-1.15, 0.41, 11.47], [-3.57, 2.19, 11.47], [-3.53, 4.81, 12.96], [-1.16, 3.04, 12.97], [-2.34, 1.31, 12.94], [-4.69, 3.93, 14.45], [-3.47, 2.24, 14.48], [-1.2, 0.41, 14.5], [-1.23, 3.06, 16.01], [-3.55, 4.78, 16.02], [-4.7, 1.32, 15.88], [-2.44, 3.88, 17.64], [-1.28, 0.47, 17.44], [-3.52, 2.1, 17.39], [-3.33, -0.42, 7.1], [-1.38, 8.23, 7.09], [-2.36, 6.51, 6.87], [-4.72, -1.3, 8.4], [-3.51, 7.4, 8.47], [-1.21, 5.62, 8.47], [-1.2, 8.22, 9.92], [-3.53, -0.41, 9.92], [-4.72, 6.51, 9.95], [-2.36, 9.11, 11.46], [-1.15, 5.62, 11.47], [-3.57, 7.4, 11.47], [-3.53, -0.4, 12.93], [-1.16, 8.23, 12.97], [-2.33, 6.51, 12.96], [-4.68, -1.31, 14.4], [-3.47, 7.39, 14.53], [-1.2, 5.64, 14.58], [-1.23, 8.26, 16.03], [-3.52, -0.43, 15.92], [-4.72, 6.52, 16.0], [-2.47, 9.16, 17.56], [-1.36, 5.69, 17.58], [-3.6, 7.42, 17.54], [-12.77, -0.42, 7.1], [-10.82, -2.19, 7.09], [-11.8, -3.9, 6.87], [-14.16, -1.3, 8.4], [-12.95, -3.02, 8.47], [-10.65, 5.62, 8.47], [-10.64, -2.2, 9.92], [-12.97, -0.41, 9.92], [-0.0, 1.3, 9.95], [-11.8, -1.3, 11.46], [-10.6, 5.62, 11.47], [-13.01, -3.01, 11.47], [-13.0, -0.42, 12.98], [-10.63, -2.19, 12.94], [-11.82, -3.91, 12.94], [-0.0, 3.93, 14.52], [-12.97, -3.0, 14.51], [-10.67, 5.6, 14.47], [-10.63, -2.17, 15.93], [-12.96, -0.42, 16.03], [-0.01, 1.33, 16.0], [-11.75, -1.32, 17.56], [-10.68, 5.74, 17.41], [-12.84, -3.12, 17.44], [-12.77, 4.79, 7.1], [-10.82, 3.02, 7.09], [-11.8, 1.3, 6.87], [-14.16, 3.91, 8.4], [-12.95, 2.19, 8.47], [-10.65, 0.41, 8.47], [-10.64, 3.01, 9.92], [-12.97, 4.8, 9.92], [-0.0, 6.51, 9.95], [-11.8, 3.9, 11.46], [-10.6, 0.41, 11.47], [-13.01, 2.19, 11.47], [-13.0, 4.78, 12.97], [-10.63, 3.0, 12.96], [-11.83, 1.3, 12.98], [-0.02, 9.09, 14.5], [-12.97, 2.17, 14.59], [-10.67, 0.43, 14.55], [-10.61, 3.02, 16.0], [-12.93, 4.78, 15.92], [-0.01, 6.52, 16.16], [-11.7, 3.9, 17.52], [-10.64, 0.44, 17.57], [-12.88, 2.17, 17.62], [-4.36, 7.65, 28.95], [-8.6, 5.05, 29.03], [-7.19, 7.56, 29.01], [-5.78, 5.05, 29.03], [-4.36, 4.12, 26.59], [-5.78, 6.72, 26.65], [-7.19, 4.15, 26.65], [-2.94, 6.72, 26.65], [-7.19, 5.85, 24.28], [-2.94, 8.45, 24.28], [-4.36, 5.85, 24.28], [-5.77, -1.96, 24.28], [-4.35, 7.62, 21.88], [-8.62, 4.93, 21.83], [-7.18, 7.6, 21.87], [-5.76, 4.98, 21.84], [-4.18, 4.27, 19.24], [-5.7, 6.86, 19.48], [-7.19, 4.1, 19.44], [-2.74, 6.53, 19.81], [-10.02, -2.76, 28.95], [-0.1, 10.26, 29.03], [-12.85, -2.85, 29.01], [-11.45, 5.05, 29.03], [-10.02, 4.12, 26.59], [-11.44, -3.69, 26.65], [-12.86, 4.15, 26.65], [-8.6, 6.72, 26.65], [-12.85, -4.57, 24.28], [-8.61, -1.97, 24.28], [-10.02, 5.85, 24.28], [-11.44, -1.96, 24.28], [-10.01, -2.82, 21.93], [-0.07, 10.22, 21.88], [-12.84, -2.79, 21.99], [-11.43, 4.95, 21.94], [-10.24, 3.7, 19.33], [-11.56, -3.84, 19.81], [-13.12, 4.66, 18.72], [-8.82, 6.33, 19.53], [-7.19, 2.44, 28.95], [-11.43, -0.16, 29.03], [-10.02, 2.35, 29.01], [-8.61, -0.15, 29.03], [-7.19, -1.09, 26.59], [-8.61, 1.52, 26.65], [-10.02, -1.05, 26.65], [-5.77, 1.51, 26.65], [-10.02, 0.64, 24.28], [-5.77, 3.24, 24.28], [-7.19, 0.64, 24.28], [-8.6, 3.24, 24.28], [-7.2, 2.36, 21.83], [-11.43, -0.24, 21.99], [-10.07, 2.41, 21.95], [-8.57, -0.26, 21.98], [-7.3, -1.04, 19.53], [-9.01, 1.14, 19.7], [-10.09, -1.93, 18.71], [-5.63, 1.68, 19.41], [-1.53, 2.44, 28.95], [-5.77, -0.16, 29.03], [-4.36, 2.35, 29.01], [-2.95, -0.15, 29.03], [-1.53, 9.33, 26.59], [-2.94, 1.52, 26.65], [-4.36, -1.05, 26.65], [-0.1, 1.51, 26.65], [-4.35, 0.64, 24.28], [-0.11, 3.24, 24.28], [-1.52, 0.64, 24.28], [-2.94, 3.24, 24.28], [-1.49, 2.4, 22.02], [-5.72, -0.16, 21.87], [-4.34, 2.41, 21.91], [-2.94, -0.22, 21.89], [-1.47, 8.97, 19.54], [-2.77, 1.42, 19.77], [-4.17, -0.66, 18.81], [-0.14, 1.6, 19.64], [-12.86, 2.44, 28.95], [-2.93, 5.05, 29.03], [-1.52, 7.56, 29.01], [-0.12, 5.05, 29.03], [-12.86, -1.09, 26.59], [-0.11, 6.72, 26.65], [-1.52, 4.15, 26.65], [-11.43, 1.51, 26.65], [-1.52, 5.85, 24.28], [-11.44, 3.24, 24.28], [-12.85, 0.64, 24.28], [-0.1, 8.45, 24.28], [-12.89, 2.41, 21.98], [-2.95, 4.92, 21.92], [-1.52, 7.6, 21.99], [-0.08, 4.94, 21.98], [-12.78, -1.07, 19.53], [-0.11, 6.52, 19.73], [-1.44, 3.97, 19.57], [-11.57, 1.36, 19.83]], "largest_force_eV_per_A": 0.036}, "notes_on_the_results": {"warnings": ["The joined cell has rearranged, moving an atom of Al in ScAl₃ by 1.2 Å, and another search could end elsewhere."]}, "run_times": ["structure search with the learned potential PET-MAD and D3 (244 atoms): 635 s on 16 vCPUs (AMD EPYC).", "r²SCAN+rVV10 relaxation of a slab in our DFT code, 5 runs (100 to 244 atoms): 81 to 610 s each on 16 vCPUs (AMD EPYC).", "r²SCAN+rVV10 single point of a slab in our DFT code, 5 runs (100 to 244 atoms): 32 to 586 s each on 16 vCPUs (AMD EPYC, Intel Xeon)."]}